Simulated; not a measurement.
{"formula": "Zr2O", "space_group": "P-3m1", "property": "orbital make-up of the electronic states", "method": {"name": "r²SCAN, with Löwdin's projections of the states", "program": "our DFT code", "known_error": "In our tests on 61 crystals, our DFT code and VASP agreed within 0.05 eV on a centre and 1 point on a share nine times in ten, but another choice of orbitals often changes a share by 10 to 60% of itself, and typically moves a centre by 0.1 eV, or by 0.3 for an early metal's d and 0.7 for a metal's p."}, "notes": ["Our DFT code projects the states on free atoms' orbitals, made orthogonal by Löwdin's method, and our own script averages over energy, so counts and shares are approximate.", "A shell's centre is the mean energy of the middle 80% of its filled states, over all its element's atoms, and its marks are the means around their 10% and 90% points. Its count includes its share of the bonds, so a formally empty shell has one too.", "What a shell has below the lowest energy that is counted, as in the 2s bands of N, O and F, is left out, so its count can be short.", "Energies are from the Fermi level, and states are counted down to −12 eV. A shell may have gaps between its marks, so its centre is a mean and needn't be a level. Weight in a distant band can pull a mark far out, and the centre too.", "Densities of states are of both spins, and are converged to about 5%, except beside narrow peaks and in dips. Those at the Fermi level are averaged over about 0.1 eV, so beside a steep edge they take in its tail.", "The rest of the states lies in shells that aren't named, such as most elements' outer s, or in no orbital, as between the atoms. Most metals' empty p shells aren't projected on, so their neighbours' counts and shares take in part of that weight."], "structure": {"cell": {"a": 3.275, "c": 5.195}, "sites": [["Zr", "2d", "1/3", "2/3", 0.2584], ["O", "1a", 0, 0, 0]], "relaxed_in": "r²SCAN", "starting_structure": "a calculated one from the Alexandria database"}, "values": {"filled_shells": {"Zr 4d": {"electrons_per_atom": 2.8, "centre_eV": -2.03, "lower_mark_eV": -7.1, "upper_mark_eV": -0.6}, "O 2p": {"electrons_per_atom": 4.9, "centre_eV": -7.06, "lower_mark_eV": -7.6, "upper_mark_eV": -5.7}}, "states_at_the_fermi_level_per_eV_per_atom": 0.28, "mean_states_per_eV_per_atom_in_ranges_from_the_fermi_level": {"−1.5 to 0 eV": 0.77, "−0.3 to 0 eV": 0.29, "0 to 0.3 eV": 0.29, "0 to 1.5 eV": 0.53}, "shares_at_the_fermi_level_percent": {"Zr 4d": 89, "O 2p": 6, "the rest": 5}, "states_at_the_fermi_level_per_eV_per_atom_of_its_element": {"Zr 4d": 0.37, "O 2p": 0.049}}, "ground_state": {"method": "r²SCAN", "program": "our DFT code", "energy_above_hull_meV_per_atom": 73, "magnetic_order": "none"}, "notes_on_the_results": {"notes": ["Within 1.5 eV of the Fermi level the density of states, per eV and atom and averaged over about 0.1 eV, is highest (1.42) at −1.35 eV. It stays above half of that from −1.78 to −1.07 eV, which reaches beyond those 1.5 eV. Within 1.5 eV of the Fermi level it is lowest (0.28) at the Fermi level.", "The remaining notes are on the crystal's structure and ground state.", "The crystal lies 73 meV per atom above another structure of this formula, one from OQMD in space group P-31m."]}, "run_times": {"this_property": ["Our DFT code, r²SCAN single point with density of states (3 atoms, 1,008 k-points, 6,877-point k-mesh for the density of states): 18 s on 4 vCPUs (Intel Xeon)."]}}